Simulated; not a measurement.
{"formula": "V2O3", "space_group": "C2/c", "property": "vacancy", "of": {"defect": "V vacancy", "charge": 0}, "method": {"name": "r²SCAN+U (U = 1 eV on V) supercell, relaxed in a fixed cell", "program": "dft"}, "notes": ["It is in an antiferromagnetic supercell of 80 atoms that repeats every 10.0 Å.", "With a U, the energy of elemental V has a shift that is fitted to measured formation enthalpies.", "In the compound the chemical potential of V is at most its element's, and wherever it is lower, the vacancy costs less by as much.", "Only the neutral defect was calculated, though in a crystal with a gap a charged one may cost less.", "The remaining notes are on the crystal's structure and ground state.", "In our tests on oxides, the gap in r²SCAN with a U missed measured ones by 0.5 eV on average, and was about as often too wide as too narrow.", "r²SCAN+U can choose the wrong magnetic order, or give one to a crystal that really has none."], "caution": "The crystal's structure or ground state is in some doubt; see the notes after the results.", "values": {"formation_energy_with_its_atom_put_in_its_element_eV": 4.01, "element_as": "V's fitted energy", "change_of_net_moment_muB": 1.0}, "structure": {"cell": {"a": 8.631, "b": 5.074, "c": 5.545, "beta": 123.34}, "sites": [["V", "8f", 0.0955, 0.2469, 0.0482], ["O", "4e", 0, 0.0696, 0.25], ["O", "8f", 0.1527, 0.4, 0.7579]], "relaxed_in": "r²SCAN+U (U = 1 eV on V)", "starting_structure": "a measured one from the Crystallography Open Database"}, "ground_state": {"method": "r²SCAN+U", "program": "dft", "energy_above_hull_meV_per_atom": 0, "magnetic_order": "antiferromagnetic"}, "notes_on_the_results": {"notes": ["Relaxing moves the nearest atoms: 6 O by 0.16 Å outwards on average.", "The crystal's gap in r²SCAN+U is 0.77 eV, and the vacancy leaves no level deep in it, and no free electrons or holes.", "If V's charge in the crystal is +3, as was assumed, its vacancy leaves three holes. A U can hold them on single atoms, so relaxations were started with them on chosen atoms, and with none chosen. In the lowest, they go mainly to 1 V at 2.9 Å, 1 V at 3.4 Å and 1 V at 3.5 Å from the empty site. The moment within those atoms' spheres is 0.7 to 0.9 μB, against 1.5 in the crystal. Of the four starts, one ended in that state. The start on 1 V at 2.8 Å and 2 V at 2.9 Å ended with them on 1 V at 2.8 Å and 2 V at 2.9 Å, 0.39 eV higher. The start on 1 V at 2.8 Å, 1 V at 2.9 Å and 1 V at 3.7 Å ended with them on 1 V at 2.8 Å, 1 V at 2.9 Å and 1 V at 3.7 Å, 0.36 eV higher. The start on 1 V at 2.8 Å, 1 V at 3.5 Å and 1 V at 3.7 Å ended with them on 1 V at 2.8 Å, 1 V at 3.5 Å and 1 V at 3.7 Å, 0.35 eV higher. No start put a lone hole on a single anion. Other placements may be lower.", "A learned potential (PET-OMat) gave DFT its first guess. It also pushed the atoms around this vacancy to look for other minima, and the lowest that it reached in that way led DFT to the same energy as another starting structure. Three further starting structures for DFT had a new bond or two between the vacancy's anions. Those gave no clearly lower form. Also relaxed: the same site from a starting structure with bonded anions, 0.23 eV higher (its largest move is O's 0.20 Å); the same site from a starting structure with bonded anions, 0.31 eV higher (its largest move is O's 0.22 Å); the same site from a starting structure with bonded anions, 0.36 eV higher (its largest move is O's 0.22 Å and its highest filled level lies about 0.2 eV above the valence band).", "The remaining notes are on the crystal's structure and ground state.", "Against the structure on which the magnetic orders were first compared, the lowest one's relaxation strains the crystal by up to 2.5% and shifts atoms by up to 0.07 Å."]}, "run_times": {"this_property": ["The learned potential PET-OMat, relaxations of a supercell with a vacancy (79 atoms, 1 defect position): 39 s on 16 vCPUs (Intel Xeon).", "r²SCAN+U relaxation in a fixed cell, 18 runs (16 k-points, spin-polarised): from 5.9 min (79 atoms, 9 steps) to 29 min (79 atoms, 25 steps) on 16 vCPUs (AMD EPYC), summing to 3.9 h.", "r²SCAN+U single point (20 atoms, 64 k-points, spin-polarised): 19 s on 4 vCPUs (AMD EPYC).", "r²SCAN+U single point, 2 runs (spin-polarised): 14 s (20 atoms, 192 k-points) and 4.0 min (79 atoms, 48 k-points) on 16 vCPUs (AMD EPYC).", "Together these used 64 vCPU-hours.", "Its runs, timed or not, include those on the perfect crystal, but not any shared ones behind its element's energy."]}}